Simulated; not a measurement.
{"property": "formation energy and charge levels of a defect in a 2D semiconductor or insulator", "host": "monolayer MoS₂ (2H) under 2% biaxial compression", "formula": "MoS2", "defect": "Nb on a site of Mo", "symbol": "Nb_Mo", "series": ["Atoms on a site of Mo, in monolayer MoS₂ under 2% biaxial compression, with what is put in changing", "Nb_Mo in monolayer MoS₂, with the biaxial strain changing"], "method": "Plane-wave PAW DFT in our DFT code, on a free-standing monolayer that repeats only in its plane, with no symmetry and no vibrations. r²SCAN+rVV10 made 55 rough relaxations in a cell of 48 sites at one k-point, from different sites, remade bonds, random moves and net spins, and from the lowest neutral shapes among 120 relaxations in the learned potential PET-MAD and in another. r²SCAN+rVV10 relaxed the lowest few at each charge in the main cell of 108 sites at Γ, and HSE06, which has no dispersion here, relaxed the lowest few of those, and each charge's shape at the next. r²SCAN+rVV10 also tried HSE06's lowest. rev-vdW-DF2 relaxed only r²SCAN+rVV10's lowest, or failing that HSE06's. Each of these three functionals has its own lattice, which is strained and held. Forces were brought under 0.025 eV/Å. The charges from −2 to +2 were tried. The screened hybrid is a single point on HSE06's structure. It is r²SCAN with a share of exact exchange that follows the sheet's calculated screening, from 6% at short range to 100% at long range. Spin–orbit coupling is only in the values that name it, which are single points with any moment along the normal. Each listed charge's lowest state in the main cell was tested by our DFT code's search for lower electronic states. A charged cell is corrected to a lone defect by our own form of the dielectric-slab correction (after Komsa and others, Phys. Rev. X 4, 031044), with r²SCAN+rVV10's static polarisabilities and the far atoms' potentials.", "lab_check_and_known_error": "This kind missed its lab check for levels, sites and ionisation energies, and passed it for the type of doping. The levels were measured by tunnelling in Mo and W dichalcogenides on substrates, while these sheets are free, and are themselves uncertain by 0.1 to 0.35 eV. With spin–orbit shifts added, HSE06's one-electron levels missed 21 measured depths by 0.30 eV on average (14% of the gap, against a mark of 10%), mostly by being shallower, and ordered 87% of clearly different pairs rightly. Its charge transition levels missed 12 by 0.29 eV (15%), the screened hybrid's by 0.27 (14%), and both ordered only 55% rightly. HSE06 had the measured type of doping in 24 of 26 cases, and the site, shape or spin in 10 of 14, some of them measured on thicker crystals, and two hosts' ionisation energies missed by 3% on average. Before doubtful measurements were set aside those were 25 of 29, 10 of 15 and, for three hosts, 6%. No formation energy was checked against a measurement. In r²SCAN+rVV10, and mostly in Mo and W dichalcogenides, a cell about twice as large moved formation energies and levels by 0.02 eV on average (under 1% of the mean energy or gap), though a shallow carrier's can move by 0.2. In that functional VASP repeated 49 formation energies to 0.02 eV on average (0.7% of their mean size), and 99 levels to under 0.01 eV (0.3% of the gap). In 59 cases from across this kind, a search with three times the starts found an HSE06 state that was over 0.1 eV lower (4% of a typical gap) at 10 of 195 charges, by up to 0.85 eV, though at none in a Mo or W dichalcogenide.", "definitions": "A defect counts as named while its guests stay near their sites and no other atom leaves its own by most of a bond. Other defects of the same atoms, such as swaps, weren't searched in full. Charge transition levels are thermodynamic, between the lowest shapes and spins found at each charge, and include the weakly screened energy of charging a sheet in vacuum. Of the band gaps, only the screened hybrid's and G₀W₀'s have that energy too, so a level just beyond another method's edge (a negative depth) can be inside a free sheet's gap. The screened hybrid's depths can be a few tenths of an eV too large, as its gap is mostly wider than G₀W₀'s and lacks spin–orbit coupling. A substrate or a dielectric would narrow the gap, and make donors and acceptors shallower. A carrier spreads over the cell if its mean weight on the outer half of the atoms is over 60% of that on all. A charge that is only such a carrier isn't counted, and a method that doesn't hold a charge has no value for its levels. A defect that is positive at mid-gap acts as a donor, and one that is negative as an acceptor, while a neutral one may still be a deep trap. There two charges are given where a level lies within 0.1 eV, and a neutral defect's spread carrier counts as given up. The screening length is 2π times the in-plane polarisability. One-electron levels are Kohn–Sham eigenvalues above that method's valence band, aligned by the far atoms with no charge correction. They're among the ten bands on either side of the last filled one, less those that spread over the cell. Without spin or spin–orbit coupling each holds two electrons. HSE06's solid reservoirs have r²SCAN+rVV10's cells, which are scaled to its own minimum unless they hold layers, chains or molecules. In a limit that is rich in one of the host's elements, the monolayer sets the other's, and no further compound is considered. A method in which the monolayer is unstable against its elements has no such limits. Heights count from the bent sheet, and nearest atoms are in Å from the defect's middle, with z along the normal. Moments are Hirshfeld's. A small v is a vacancy.", "notes": ["At the charge +2, r²SCAN+rVV10 didn't hold a further hole at the defect.", "At the charge +1, HSE06 didn't hold a further hole at the defect.", "At the charge -2, r²SCAN+rVV10 didn't hold a further electron at the defect."], "host_values": {"lattice_constants_Å": {"HSE06": [3.087], "r²SCAN+rVV10": [3.109], "rev-vdW-DF2": [3.107]}, "bonds_in_HSE06_Å": {"Mo–S": [2.37]}, "band_gap_eV": {"HSE06": 2.5, "screened hybrid": 3.01, "r²SCAN+rVV10": 2.03, "rev-vdW-DF2": 1.81, "r²SCAN+rVV10 with spin–orbit coupling": 1.92}, "valence_band_from_the_vacuum_eV": {"HSE06": -6.28, "screened hybrid": -6.58, "r²SCAN+rVV10": -6.1, "rev-vdW-DF2": -6.07, "r²SCAN+rVV10 with spin–orbit coupling": -6.03}, "static_screening_length_in_r²SCAN+rVV10_Å": 41.1, "formation_energy_eV_per_formula_unit": {"HSE06": -2.88, "r²SCAN+rVV10": -2.73, "rev-vdW-DF2": -2.64}}, "formation_energy_when_neutral_eV": {"from bcc Nb and bcc Mo": {"HSE06": -0.09, "r²SCAN+rVV10": -0.15, "rev-vdW-DF2": -0.07}, "on the two limits": "They are lower bounds, since a guest's own compounds with the host's elements may form first, which can raise them by several eV.", "Mo-rich, with Nb from bcc Nb": {"HSE06": -0.09, "r²SCAN+rVV10": -0.15, "rev-vdW-DF2": -0.07}, "S-rich, with Nb from bcc Nb": {"HSE06": -2.97, "r²SCAN+rVV10": -2.88, "rev-vdW-DF2": -2.71}}, "charge_with_the_Fermi_level_at_mid_gap": {"HSE06": "-1", "screened hybrid": "-1", "r²SCAN+rVV10": "-1", "rev-vdW-DF2": "-1"}, "charges_stable_within_the_gap": {"HSE06": [0, -1], "screened hybrid": [0, -1]}, "charge_transition_levels": [{"transition": "(0/-1)", "from_the_vacuum_eV": {"HSE06": -5.69, "screened hybrid": -5.67, "r²SCAN+rVV10": -5.61, "rev-vdW-DF2": -5.59, "r²SCAN+rVV10 with spin–orbit coupling": -5.58}, "above_the_valence_band_eV": {"HSE06": 0.59, "screened hybrid": 0.91, "r²SCAN+rVV10": 0.49, "rev-vdW-DF2": 0.47, "r²SCAN+rVV10 with spin–orbit coupling": 0.45}, "below_the_conduction_band_eV": {"HSE06": 1.91, "screened hybrid": 2.11, "r²SCAN+rVV10": 1.53, "rev-vdW-DF2": 1.34, "r²SCAN+rVV10 with spin–orbit coupling": 1.47}}], "agreement_of_the_methods": "HSE06, r²SCAN+rVV10 and rev-vdW-DF2 agree on the sign of the formation energy from the elements, and span 0.08 eV, or 53% of the largest. HSE06, screened hybrid, r²SCAN+rVV10 and rev-vdW-DF2 agree on its charge at mid-gap. From the vacuum, the 4 functionals' (0/-1) levels span 0.10 eV, or 4% of HSE06's gap.", "states": [{"charge": 0, "method": "HSE06", "net_spin_μB": 1, "structure": "One Nb lies 0.05 Å sideways from a site of Mo, with 6 S at 2.40 (×2) and 2.43 (×4) Å and 6 Mo at 3.06 (×2), 3.11 (×2) and 3.18 (×2) Å.", "largest_moments_μB": ["Mo 0.23", "Mo 0.22", "Nb 0.12"], "Bader_charges_e": ["Nb +1.70"], "one_electron_levels_in_the_gap_eV": {"HSE06": ["0.46: down, empty, 57% on Mo, 32% on S, 11% on Nb"], "r²SCAN+rVV10 with spin–orbit coupling": ["0.13: empty"]}, "nearest_atoms": ["Nb 0.00 0.00 0.00", "S 1.55 -0.89 1.61", "S 1.55 -0.89 -1.60", "S -0.04 1.85 -1.58", "S -1.62 -0.89 -1.58", "S -0.04 1.85 1.58", "S -1.62 -0.89 1.58", "Mo 3.06 0.03 0.00", "Mo 1.51 -2.67 0.00", "Mo 1.52 2.71 0.00", "Mo -1.59 -2.67 0.00", "Mo -1.58 2.75 0.00", "Mo -3.18 -0.01 0.00"]}, {"charge": -1, "method": "HSE06", "net_spin_μB": 0, "structure": "One Nb lies on a site of Mo, with 6 S at 2.42 Å and 6 Mo at 3.11 Å.", "Bader_charges_e": ["Nb +1.68"], "one_electron_levels_in_the_gap_eV": {"HSE06": ["0.12 (×2): filled, 68% on Mo, 27% on S"], "r²SCAN+rVV10 with spin–orbit coupling": ["0.12 (×2): filled"]}, "charge_correction_eV": 0.8, "nearest_atoms": ["Nb 0.00 0.00 0.00", "S 0.00 1.82 1.59", "S 0.00 1.82 -1.59", "S 1.58 -0.91 1.59", "S 1.58 -0.91 -1.59", "S -1.58 -0.91 1.59", "S -1.58 -0.91 -1.59", "Mo -1.55 2.69 0.00", "Mo 1.56 -2.69 0.00", "Mo 1.55 2.69 0.00", "Mo -3.11 0.00 0.00", "Mo -1.56 -2.69 0.00", "Mo 3.11 0.00 0.00"]}], "run_times": ["r²SCAN+rVV10 single point in our DFT code (48 atoms): 12 s on 4 vCPUs (AMD EPYC).", "r²SCAN+rVV10 rough relaxations of the search, up to eight in turn, in our DFT code, 14 runs (48 atoms): 34 to 1,673 s each on 4 vCPUs (AMD EPYC, Intel Xeon).", "relaxations with a learned potential, and not DFT (48 atoms): 8 s on one shared H100.", "relaxations with the learned potential PET-MAD, and not DFT (48 atoms): 66 s on 16 vCPUs (Intel Xeon).", "r²SCAN+rVV10 single point in our DFT code, 4 runs (108 atoms): 25 to 108 s each on 16 vCPUs (AMD EPYC, AMD EPYC 9755, Intel Xeon).", "r²SCAN+rVV10 relaxation in our DFT code, 7 runs (108 atoms): 31 to 147 s each on 16 vCPUs (AMD EPYC, Intel Xeon, Intel Xeon 6975P-C).", "HSE06 single point in our DFT code (108 atoms): 11 s on one H200.", "HSE06 relaxation in our DFT code, 3 runs (108 atoms): 264 to 738 s each on 16 vCPUs (Intel Xeon).", "HSE06 search for a lower electronic state in our DFT code, 2 runs (108 atoms): 1,521 to 2,578 s each on 16 vCPUs (Intel Xeon).", "r²SCAN+rVV10 search for a lower electronic state in our DFT code, 2 runs (108 atoms): 450 to 475 s each on 16 vCPUs (AMD EPYC 9755, Intel Xeon).", "screened hybrid single point in our DFT code (108 atoms): 22 s on one H200.", "screened hybrid single point with a search for a lower electronic state in our DFT code (108 atoms): 5,855 s on 16 vCPUs (AMD EPYC 9755).", "rev-vdW-DF2 single point in our DFT code (108 atoms): 20 s on 16 vCPUs (AMD EPYC).", "rev-vdW-DF2 relaxation with a search for a lower electronic state in our DFT code, 2 runs (108 atoms): 89 to 177 s each on 16 vCPUs (Intel Xeon, Intel Xeon 6975P-C).", "r²SCAN+rVV10 spin–orbit single point in our DFT code (108 atoms): 13 s on one H200.", "r²SCAN+rVV10 spin–orbit single point with a search for a lower electronic state in our DFT code, 2 runs (108 atoms): 17 to 32 s each on one H100.", "screened hybrid single point with a search for a lower electronic state in our DFT code (108 atoms): 38 s on one H100."]}